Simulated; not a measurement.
{"formula": "VCoNiPt", "space_group": "Pmmm", "property": "optical response and colour of a metal", "method": {"name": "r²SCAN", "program": "dft", "known_error": "In our tests on 21 metals, its reflectance near 633 nm missed the measured one by 4 percentage points in the median, but by 19 to 28 in copper, TiN and AuAl₂, and in an earlier test by 38 in VN."}, "notes": ["The spectrum is that of independent particles, without local fields or spin–orbit coupling. The free electrons' damping isn't calculated, but taken as 0.1 eV. The transitions between bands are smeared by 0.1 eV, and their lifetimes, which would smooth peaks and dips, are left out.", "A reflectance is a flat surface's at normal incidence, and the colour is that of its mirror reflection in daylight. They and ε are means over polarisations. The film is free-standing and has that mean ε, and the sunlight is AM1.5G. The sphere is far smaller than the wavelength, and a value for a range is a mean over photon energy.", "These are the figures of the magnetic order that is given, and can change much with that order. The plasma energy and colour can be far off if the moments are false.", "The lowest plasmon is taken as the first energy at which ε₁ rises through zero with an ε₂ under 2, or under 5 if that zero is sharp. The strongest peak of energy loss can lie far higher. Over 8 eV ε₁ often grazes zero, so the plasmon can be many eV wide, and another zero could have counted. Its energy hasn't been tested against measurement.", "The remaining notes are on the crystal's structure and ground state.", "r²SCAN puts the magnetic metals Cr, Fe and Co too low in energy beside many of their compounds, so one that has been made can seem unstable, most of all where that element is among its competing phases.", "r²SCAN can give a metal moments that are too large, or that the real one lacks, and can choose the wrong order."], "structure": {"cell": {"a": 3.628, "b": 3.637, "c": 3.766}, "sites": [["V", "1a", 0, 0, 0], ["Co", "1f", 0.5, 0.5, 0], ["Ni", "1d", 0.5, 0, 0.5], ["Pt", "1g", 0, 0.5, 0.5]], "relaxed_in": "r²SCAN", "starting_structure": "a calculated one from the Alexandria database"}, "values": {"unscreened_plasma_energy_of_free_electrons_eV": 4.19, "least_unscreened_plasma_energy_over_polarisations_eV": 4.04, "polarisation_of_plasmon_and_onset": "none, as they are those of the mean ε", "lowest_plasmon_eV": 22.6, "interband_onset_eV": null, "reflectance_percent": {"450 nm": 68, "550 nm": 70, "633 nm": 70, "650 nm": 69}, "permittivity_at_633_nm": {"ε1": -3.6, "ε2": 56}, "interband_ε2": {"0.5 eV": 54, "0.75 eV": 39, "1 eV": 33, "1.25 eV": 39, "1.5 eV": 45, "2 eV": 53, "3 eV": 20, "5 eV": 6.1}, "plasmonic_quality_−ε1/ε2_at_633_nm": 0.07, "colour_CIELAB": {"L*": 87, "a*": 0, "b*": 2, "C*": 2}, "sunlight_absorbed_by_an_opaque_piece_percent": 34, "daylight_through_a_10_nm_film_percent": 8, "width_of_hyperbolic_range_eV": 0.0, "absorption_of_a_small_sphere_in_water_um2_per_um3": {"400 to 700 nm": 7.9, "700 to 1350 nm": 2.5}, "mean_interband_ε2_from_800_to_2500_nm": 40}, "ground_state": {"method": "r²SCAN", "program": "dft", "energy_above_hull_meV_per_atom": 75, "magnetic_order": "ferrimagnetic"}, "notes_on_the_results": {"notes": ["The free electrons' plasma energy is 4.19 eV (4.2 along a, 4.3 along b and 4.0 along c). The mean ε₁ first rises through zero at 0.75 eV, but with an ε₂ of 44 that is too damped to count as a plasmon. The lowest zero that is sharp, or has little loss, is the plasmon at 22.60 eV.", "Up to 8 eV, the mean ε₂ of the transitions between bands has a local peak of 58 at 1.8 eV. It is already over 1 at 0.3 eV, the lowest energy that is looked at, so no onset is given. A clear window, in which it stays under 1 just above the plasmon, is looked for only where the plasmon lies under 5 eV.", "At 633 nm, by axis, ε is −8.5 + 52i along a, −2.5 + 52i along b and 0.17 + 62i along c.", "The absorption of a small sphere of it in water has no strong, clear peak between 0.5 and 5 eV, but rises to 88 μm² per μm³ by 5 eV. The sphere's plasmon needs ε₁ near −3.5 and a small ε₂.", "From 0.70 eV to 0.85 eV, ε₁ is negative for one polarisation and positive for another, and that is the widest of several such stretches. But to count as hyperbolic it has to be larger in size than ε₂ in both, and no such range is 0.05 eV wide. Within that stretch it comes nearest at 0.77 eV, where ε is 5.5 + 40i along a, 5.2 + 43i along b and −6.0 + 43i along c."]}, "run_times": {"this_property": ["r²SCAN single point with independent-particle optics (4 atoms, 4,056 k-points, 2,028-point k-mesh for the optics, 72 bands, k·p interpolation between the k-points, spin-polarised): 62 s on 16 vCPUs (AMD EPYC)."]}}